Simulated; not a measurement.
{"series": "Ions by the loss of F from SiHₙFBr, in the gas", "what_changes": "the number of H ligands, n", "about": "These values are gathered from the members' own records, and the series may have further members that aren't given here. A pair of members is compared in the methods that have both. The methods disagree on it if two put it in opposite orders, each by more than any stated margin, and it's otherwise too close to tell if one is within that margin. Signs are counted likewise. A percentage is null where the mean size is within the margin. Agreement between methods doesn't show that they're right.", "quantities": [{"quantity": "the threshold at 0 K of dissociative attachment, with the electron on what is lost, in eV", "methods_and_checks": ["A threshold is the least energy that an electron has to bring for the parts at rest, with no barrier or resonance calculated, and a negative one means that the step gives out energy. Single points in PySCF, in a triple-zeta basis with diffuse functions (quadruple zeta for CCSD(T)), on ωB97X-D3(BJ) structures, with a shared spin–orbit shift and, unless the value is vertical, zero-point energy. A member may never have been made. Each ion has the lowest form that any start reached. Other isomers weren't searched for, and may lie lower. Thresholds of attachment aren't checked against measurements."], "members": [{"member": "e⁻ + SiFBr → SiBr + F⁻", "ωB97M-V": 3.0, "PBE0-D3(BJ)": 2.83, "r²SCAN-D4": 2.88, "B2GP-PLYP-D3(BJ)": 2.84, "CCSD(T)": 2.91}, {"member": "e⁻ + SiHFBr → SiHBr + F⁻", "ωB97M-V": 1.61, "PBE0-D3(BJ)": 1.88, "r²SCAN-D4": 2.06, "B2GP-PLYP-D3(BJ)": 1.76, "CCSD(T)": 1.71}, {"member": "e⁻ + SiH2FBr → SiH2Br + F⁻", "ωB97M-V": 3.2, "PBE0-D3(BJ)": 3.03, "r²SCAN-D4": 3.06, "B2GP-PLYP-D3(BJ)": 3.11, "CCSD(T)": 3.2}], "agreement": {"margin": 0.05, "all methods": {"on_each_member's_sign": {"agree": 3, "disagree": 0}, "on_each_pair's_order": {"agree": 3, "disagree": 0}}, "PBE0-D3(BJ) against ωB97M-V": {"on_each_member's_sign": {"agree": 3, "disagree": 0}, "on_each_pair's_order": {"agree": 3, "disagree": 0}, "mean_difference": -0.0233, "mean_absolute_difference_as_percent_of_the_mean_size": 7.8, "mean_absolute_difference_in_changes_between_members_as_percent_of_their_mean_size": 27.7}, "r²SCAN-D4 against ωB97M-V": {"on_each_member's_sign": {"agree": 3, "disagree": 0}, "on_each_pair's_order": {"agree": 3, "disagree": 0}, "mean_difference": 0.0633, "mean_absolute_difference_as_percent_of_the_mean_size": 9.1, "mean_absolute_difference_in_changes_between_members_as_percent_of_their_mean_size": 37.1}, "B2GP-PLYP-D3(BJ) against ωB97M-V": {"on_each_member's_sign": {"agree": 3, "disagree": 0}, "on_each_pair's_order": {"agree": 3, "disagree": 0}, "mean_difference": -0.0333, "mean_absolute_difference_as_percent_of_the_mean_size": 5.1, "mean_absolute_difference_in_changes_between_members_as_percent_of_their_mean_size": 19.5}, "CCSD(T) against ωB97M-V": {"on_each_member's_sign": {"agree": 3, "disagree": 0}, "on_each_pair's_order": {"agree": 3, "disagree": 0}, "mean_difference": 0.00333, "mean_absolute_difference_as_percent_of_the_mean_size": 2.4, "mean_absolute_difference_in_changes_between_members_as_percent_of_their_mean_size": 11.9}}}, {"quantity": "the threshold at 0 K of dissociative ionisation, in eV", "methods_and_checks": ["A threshold is the least energy that an electron has to bring for the parts at rest, with no barrier or resonance calculated, and a negative one means that the step gives out energy. Single points in PySCF, in a triple-zeta basis with diffuse functions (quadruple zeta for CCSD(T)), on ωB97X-D3(BJ) structures, with a shared spin–orbit shift and, unless the value is vertical, zero-point energy. A member may never have been made. Each ion has the lowest form that any start reached. Other isomers weren't searched for, and may lie lower. The check that follows covers only the members that are marked as within it. On 16 measured thresholds of dissociative ionisation (of halomethanes, three hydrides and three carbonyls), ωB97M-V is off by a mean of 0.25 eV (2.1%), which passes the limit of 3% that was set beforehand, as do its trends."], "members": [{"member": "e⁻ + SiFBr → SiBr⁺ + F + 2 e⁻", "ωB97M-V": 13.44, "PBE0-D3(BJ)": 13.45, "r²SCAN-D4": 13.6, "B2GP-PLYP-D3(BJ)": 13.43, "CCSD(T)": 13.52}, {"member": "e⁻ + SiHFBr → SiHBr⁺ + F + 2 e⁻", "ωB97M-V": 13.96, "PBE0-D3(BJ)": 13.96, "r²SCAN-D4": 14.11, "B2GP-PLYP-D3(BJ)": 13.99, "CCSD(T)": 14.09}, {"member": "e⁻ + SiH2FBr → SiH2Br⁺ + F + 2 e⁻", "ωB97M-V": 14.21, "PBE0-D3(BJ)": 14.13, "r²SCAN-D4": 14.29, "B2GP-PLYP-D3(BJ)": 14.19, "CCSD(T)": 14.31}], "agreement": {"margin": 0.05, "all methods": {"on_each_member's_sign": {"agree": 3, "disagree": 0}, "on_each_pair's_order": {"agree": 3, "disagree": 0}}, "PBE0-D3(BJ) against ωB97M-V": {"on_each_member's_sign": {"agree": 3, "disagree": 0}, "on_each_pair's_order": {"agree": 3, "disagree": 0}, "mean_difference": -0.0233, "mean_absolute_difference_as_percent_of_the_mean_size": 0.2, "mean_absolute_difference_in_changes_between_members_as_percent_of_their_mean_size": 11.7}, "r²SCAN-D4 against ωB97M-V": {"on_each_member's_sign": {"agree": 3, "disagree": 0}, "on_each_pair's_order": {"agree": 3, "disagree": 0}, "mean_difference": 0.13, "mean_absolute_difference_as_percent_of_the_mean_size": 0.9, "mean_absolute_difference_in_changes_between_members_as_percent_of_their_mean_size": 10.4}, "B2GP-PLYP-D3(BJ) against ωB97M-V": {"on_each_member's_sign": {"agree": 3, "disagree": 0}, "on_each_pair's_order": {"agree": 3, "disagree": 0}, "mean_difference": 0.0, "mean_absolute_difference_as_percent_of_the_mean_size": 0.1, "mean_absolute_difference_in_changes_between_members_as_percent_of_their_mean_size": 6.5}, "CCSD(T) against ωB97M-V": {"on_each_member's_sign": {"agree": 3, "disagree": 0}, "on_each_pair's_order": {"agree": 3, "disagree": 0}, "mean_difference": 0.103, "mean_absolute_difference_as_percent_of_the_mean_size": 0.7, "mean_absolute_difference_in_changes_between_members_as_percent_of_their_mean_size": 6.5}}}, {"quantity": "the threshold at 0 K of dissociative attachment, with the electron on what remains, in eV", "methods_and_checks": ["A threshold is the least energy that an electron has to bring for the parts at rest, with no barrier or resonance calculated, and a negative one means that the step gives out energy. Single points in PySCF, in a triple-zeta basis with diffuse functions (quadruple zeta for CCSD(T)), on ωB97X-D3(BJ) structures, with a shared spin–orbit shift and, unless the value is vertical, zero-point energy. A member may never have been made. Each ion has the lowest form that any start reached. Other isomers weren't searched for, and may lie lower. Thresholds of attachment aren't checked against measurements."], "members": [{"member": "e⁻ + SiFBr → SiBr⁻ + F", "ωB97M-V": 5.1, "PBE0-D3(BJ)": 4.64, "r²SCAN-D4": 4.7, "B2GP-PLYP-D3(BJ)": 4.91, "CCSD(T)": 4.9}, {"member": "e⁻ + SiHFBr → SiHBr⁻ + F", "ωB97M-V": 3.75, "PBE0-D3(BJ)": 3.68, "r²SCAN-D4": 3.85, "B2GP-PLYP-D3(BJ)": 3.85, "CCSD(T)": 3.77}, {"member": "e⁻ + SiH2FBr → SiH2Br⁻ + F", "ωB97M-V": 4.46, "PBE0-D3(BJ)": 4.35, "r²SCAN-D4": 4.52, "B2GP-PLYP-D3(BJ)": 4.57, "CCSD(T)": 4.54}], "agreement": {"margin": 0.05, "all methods": {"on_each_member's_sign": {"agree": 3, "disagree": 0}, "on_each_pair's_order": {"agree": 3, "disagree": 0}}, "PBE0-D3(BJ) against ωB97M-V": {"on_each_member's_sign": {"agree": 3, "disagree": 0}, "on_each_pair's_order": {"agree": 3, "disagree": 0}, "mean_difference": -0.213, "mean_absolute_difference_as_percent_of_the_mean_size": 4.8, "mean_absolute_difference_in_changes_between_members_as_percent_of_their_mean_size": 28.9}, "r²SCAN-D4 against ωB97M-V": {"on_each_member's_sign": {"agree": 3, "disagree": 0}, "on_each_pair's_order": {"agree": 3, "disagree": 0}, "mean_difference": -0.08, "mean_absolute_difference_as_percent_of_the_mean_size": 4.2, "mean_absolute_difference_in_changes_between_members_as_percent_of_their_mean_size": 37.0}, "B2GP-PLYP-D3(BJ) against ωB97M-V": {"on_each_member's_sign": {"agree": 3, "disagree": 0}, "on_each_pair's_order": {"agree": 3, "disagree": 0}, "mean_difference": 0.00667, "mean_absolute_difference_as_percent_of_the_mean_size": 3.0, "mean_absolute_difference_in_changes_between_members_as_percent_of_their_mean_size": 22.2}, "CCSD(T) against ωB97M-V": {"on_each_member's_sign": {"agree": 3, "disagree": 0}, "on_each_pair's_order": {"agree": 3, "disagree": 0}, "mean_difference": -0.0333, "mean_absolute_difference_as_percent_of_the_mean_size": 2.3, "mean_absolute_difference_in_changes_between_members_as_percent_of_their_mean_size": 20.7}}}]}